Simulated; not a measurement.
{"formula": "TiOCl", "space_group": "Pmmn", "property": "surface energy and band edges", "of": {"face": "(0 0 1)", "termination": "Cl, with Ti at 1.71 Å beneath it as cut"}, "method": {"name": "r²SCAN+U+rVV10 (U = 1.4 eV on Ti) on a slab, with HSE06 for the band edges that are marked so", "program": "dft", "known_error": "Magnets with a gap are untested, and on ten faces of other crystals ionisation energies were on average 0.8 eV too low in r²SCAN and 0.4 eV off in HSE06, and up to 1.7 and 1.1 too low. No slab in those tests had a U."}, "notes": ["The slab was started in the crystal's magnetic order, and no other was tried at the face.", "Layers, chains or molecules can stay where the learned potential left them, with forces under the limit, so the outer atoms' moves are unsure.", "The moments are sizes, for each element's outermost atoms, however deep those lie. Each is within a sphere whose radius is about 0.4 of its atom's shortest bond, so a change in that bond at the face changes the value by that alone.", "The cut breaks no bond between nearest neighbours.", "In the slab's middle, the orbitals that have a U started from the crystal's own filling. Near its faces they went on from a thinner slab's, which had started from that too. The free atoms were slightly shaken. The outer ions' other fillings weren't searched, and one may lie lower.", "The slab is bare and stoichiometric. A learned potential (PET-OMat) chose its cut and starting positions, from which r²SCAN+U+rVV10 relaxed it, with its middle held. A reconstruction may have been missed.", "The remaining notes are on the crystal's structure and ground state.", "r²SCAN+U+rVV10 can choose the wrong magnetic order, or give one to a crystal that really has none.", "A U can give moments to a compound with one d electron that really has none, as it does the metal SrVO₃, and VO₂, whose ions really pair."], "caution": "Some of these results are doubtful; see the notes after them.", "structure": {"origin_choice": 2, "cell": {"a": 3.414, "b": 3.774, "c": 7.973}, "sites": [["Ti", "2a", 0.25, 0.25, 0.1204], ["O", "2b", 0.25, 0.75, 0.0549], ["Cl", "2b", 0.25, 0.75, 0.6654]], "relaxed_in": "r²SCAN+U+rVV10 (U = 1.4 eV on Ti)", "starting_structure": "a measured one from the Crystallography Open Database", "slab": {"atoms": 36, "thickness_A": 23.9, "surface_cell": {"a": 3.77, "b": 6.83, "gamma": 90.0}}}, "values": {"surface_energy_J_per_m2": 0.12, "cleavage_energy_meV_per_A2": 14.9, "ionisation_energy_eV": 6.14, "electron_affinity_eV": 4.75, "ionisation_energy_hse06_eV": 6.61, "electron_affinity_hse06_eV": 4.29, "gap_at_face_eV": 1.39, "tensile_surface_stress_averaged_over_directions_N_per_m": 0.0, "outer_atoms_move_out_from_slab_middle_A": {"Cl": -0.01}, "moment_within_spheres_of_topmost_atoms_μB": {"Ti": 0.68}, "their_moment_within_spheres_in_the_crystal_μB": {"Ti": 0.68}}, "ground_state": {"method": "r²SCAN+U+rVV10", "program": "dft", "energy_above_hull_meV_per_atom": 0, "magnetic_order": "antiferromagnetic"}, "notes_on_the_results": {"notes": ["In HSE06 the crystal and the slab may have their open shells in different states, so its band edges are less sure."]}, "run_times": {"this_property": ["The learned potential PET-OMat, first guess at the structure, which DFT may not use (12 atoms): 16 s on 4 vCPUs (AMD EPYC).", "The learned potential PET-OMat, screening and relaxations of candidate slabs (at most 96 atoms, 12 faces): 2.9 min on 16 vCPUs (Intel Xeon).", "r²SCAN+U+rVV10 relaxation in a fixed cell, 3 runs (spin-polarised): from 22 s (12 atoms, 72 k-points, 5 steps) to 87 s (36 atoms, 15 k-points, cell with vacuum, 8 steps) on 16 vCPUs, summing to 2.8 min.", "r²SCAN+U+rVV10 single point (12 atoms, 72 k-points, spin-polarised): 17 s on 4 vCPUs (Intel Xeon).", "r²SCAN+U+rVV10 single point, 3 runs (spin-polarised, cell with vacuum): from 12 s (24 atoms, 8 k-points) to 34 s (36 atoms, 18 k-points) on 16 vCPUs, summing to 66 s.", "r²SCAN+U+rVV10 single point with band energies (36 atoms, 18 k-points, bands at 35 k-points, spin-polarised, cell with vacuum): 76 s on 16 vCPUs (AMD EPYC).", "r²SCAN+U+rVV10 single point with band energies (12 atoms, 36 k-points, bands at 1 k-point, spin-polarised): 13 s on 4 vCPUs (Intel Xeon).", "HSE06 single point with band energies (12 atoms, 36 k-points, bands at 3 k-points, spin-polarised): 34 s on 16 vCPUs (AMD EPYC).", "HSE06 single point (24 atoms, 8 k-points, spin-polarised, cell with vacuum): 12 min on 16 vCPUs (AMD EPYC).", "Together these used 5.6 vCPU-hours."]}}